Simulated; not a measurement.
{"formula": "Mg2RuGe2", "space_group": "C2/m", "property": "Mössbauer parameters", "of": {"nucleus": "99Ru"}, "method": {"name": "r²SCAN", "program": "dft", "known_error": "In our tests its isomer shifts missed 11 measured ones by 0.06 mm/s on average, of a range of 1.9."}, "notes": ["The parameters are for atoms at rest. Velocities are for the γ ray of 89.4 keV. The coupling is eQVzz, for the excited level's tabulated quadrupole moment Q of +231 mb (Stone, IAEA, INDC(NDS)-0833, 2021).", "The isomer shift is against Ru metal, from the density at the nucleus by a straight line that is fitted to the measured shifts of 11 sites. Four of those are complex ions, which we calculated in salts of our own choice. We haven't compared this nucleus's calculated couplings with measured ones."], "structure": {"cell": {"a": 10.014, "b": 4.138, "c": 9.787, "beta": 117.9}, "sites": [["Mg", "4i", 0.0051, 0, 0.176], ["Mg", "4i", 0.19, 0, 0.6118], ["Ru", "4i", 0.2772, 0, 0.1338], ["Ge", "4i", 0.3572, 0, 0.9332], ["Ge", "4i", 0.4863, 0, 0.6214]], "relaxed_in": "r²SCAN", "starting_structure": "a calculated one from the Open Quantum Materials Database"}, "values": {"sites": {"Ru": {"isomer_shift_mm_per_s": -0.41, "quadrupole_coupling_mm_per_s": -0.43, "Vzz_1e21_V_per_m2": -5.52, "asymmetry": 0.57, "Vzz_axis": "at 61° to its shortest bond (to Ge)"}}}, "ground_state": {"method": "r²SCAN", "program": "dft", "energy_above_hull_meV_per_atom": 80, "magnetic_order": "none"}, "notes_on_the_results": {"notes": ["By Löwdin's projections, Ru's d orbitals hold 7.76 electrons, and dxy + dx²−y² − (dxz + dyz)/2 − dz² is −0.14, with z along the axis of Vzz. These counts move charge from anions to cations, so they compare only between sites with like neighbours, and to about 0.03 electron. A positive imbalance makes Vzz more positive, but uneven p orbitals, which aren't counted, often outweigh it."]}, "run_times": {"this_property": ["r²SCAN single point with electric field gradients, 2 runs (10 atoms): 17 s (1,024 k-points) and 35 s (2,240 k-points) on 16 vCPUs (AMD EPYC).", "r²SCAN single point (10 atoms, 540 k-points): 14 s on 16 vCPUs (AMD EPYC).", "Together these used 18 vCPU-minutes."]}}